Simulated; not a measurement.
{"formula": "Ba3Zn4Si4", "space_group": "Immm", "property": "relaxed structure and formation energy", "method": {"name": "r²SCAN", "program": "dft", "known_error": "On alloys and other crystals with few anions or none in our tests, it missed measured formation enthalpies by 0.05 eV per atom and volumes by 1.5% on average. Its competing phases and elements may have used any of our builds. Put on one zero, their energies agreed within 0.13 meV per atom in nine of ten, but about one magnetic run in fifty ended in another state."}, "notes": ["A learned potential took the relaxation's first steps, and DFT finished it. No distortion of lower symmetry was looked for, except any that an order of spins or orbitals brings, so the crystal may be unstable against one.", "The hull is built from a list of measured and predicted phases of these elements, in the same method. Most of those were relaxed by a learned potential and then loosely by DFT, which in a few left the potential's cell as it was.", "The states at the Fermi level are averaged over about 0.1 eV.", "A label such as Ba1 counts that element's sites, in the structure's order.", "The formation energy is relative to bcc Ba, hcp Zn and diamond Si.", "Our list of phases has no other structure of this formula, so none was compared."], "structure": {"cell": {"a": 4.372, "b": 4.797, "c": 25.016}, "sites": [["Ba", "2a", 0, 0, 0], ["Ba", "4j", 0.5, 0, 0.152], ["Zn", "4i", 0, 0, 0.2527], ["Zn", "4j", 0.5, 0, 0.4035], ["Si", "4i", 0, 0, 0.4509], ["Si", "4j", 0.5, 0, 0.3033]], "relaxed_in": "r²SCAN", "before_relaxation": {"source": "a calculated one from the Open Quantum Materials Database", "space_group": "Immm", "cell": {"a": 4.398, "b": 4.736, "c": 25.251}, "sites": [["Ba", "2a", 0, 0, 0], ["Ba", "4j", 0.5, 0, 0.1509], ["Zn", "4i", 0, 0, 0.2513], ["Zn", "4j", 0.5, 0, 0.4039], ["Si", "4i", 0, 0, 0.4516], ["Si", "4j", 0.5, 0, 0.3038]]}}, "values": {"formation_energy_eV_per_atom": -0.405, "energy_above_hull_meV_per_atom": 28, "cohesive_energy_eV_per_atom": 3.19, "band_gap_eV": 0.0, "states_at_fermi_level_per_eV_per_atom": 0.23, "unenhanced_sommerfeld_coefficient_mJ_per_K2_per_mol_of_atoms": 0.55, "density_g_per_cm3": 4.97, "volume_Å3_per_atom": 23.85, "magnetic_order": "none", "dimensions_of_bonding": 3, "is_polar": false, "nearest_neighbours_Å": {"Si–Si": 2.45, "Zn–Si": 2.49, "Ba–Zn": 3.34}, "neighbours": {"Ba1": "4 Zn at 3.40 Å and 8 Si at 3.47 Å", "Ba2": "8 Zn (2 at 3.34, 2 at 3.38 and 4 at 3.53 Å) and 6 Si (4 at 3.43 and 2 at 3.52 Å) [1 more Si at 3.78 Å]", "Zn1": "4 Si (2 at 2.53 and 2 at 2.78 Å), 4 Zn at 3.25 Å and 4 Ba (2 at 3.34 and 2 at 3.38 Å)", "Zn2": "3 Si (2 at 2.49 and 1 at 2.51 Å) and 6 Ba (2 at 3.40 and 4 at 3.53 Å)", "Si1": "1 Si at 2.45 Å, 2 Zn at 2.49 Å and 6 Ba (4 at 3.47 and 2 at 3.52 Å)", "Si2": "5 Zn (1 at 2.51, 2 at 2.53 and 2 at 2.78 Å) and 4 Ba at 3.43 Å [1 more Ba at 3.78 Å]"}, "lowest_mixture_of_other_formulas": [{"formula": "Ba2ZnSi3", "space_group": "Fmmm", "share_of_atoms": 0.397, "formation_energy_eV_per_atom": -0.501, "structure_is_from": "Alexandria"}, {"formula": "Ba3Zn2Si4", "space_group": "C2/m", "share_of_atoms": 0.372, "formation_energy_eV_per_atom": -0.494, "structure_is_from": "Alexandria"}, {"formula": "BaZn13", "space_group": "Fm-3c", "share_of_atoms": 0.231, "formation_energy_eV_per_atom": -0.216, "structure_is_from": "the Materials Project"}], "energy_above_that_mixture_meV_per_atom": 28}, "notes_on_the_results": {"notes": ["The relaxed crystal is itself among the listed phases, one from OQMD.", "No lower state came from starting with parallel spins.", "Its electrons could fill whole bands, but these overlap the next by at least 0.93 eV."]}, "run_times": {"relaxation_and_ground_state": ["The learned potential PET-MAD, first guess at the structure, which DFT may not use (11 atoms): 14 s on 4 vCPUs (AMD EPYC).", "r²SCAN single point, 4 runs (11 atoms): from 11 s (128 k-points, light settings) to 20 s (128 k-points, spin-polarised, light settings) on 4 vCPUs (AMD EPYC), summing to 61 s.", "r²SCAN single point (11 atoms, 432 k-points): 10 s on 16 vCPUs (AMD EPYC).", "r²SCAN relaxation, 2 runs (11 atoms): 9 s (144 k-points, 5 steps) and 11 s (432 k-points, 3 steps) on 16 vCPUs (AMD EPYC).", "r²SCAN single point with band energies (11 atoms, 160 k-points, bands at 147 k-points): 13 s on 16 vCPUs (AMD EPYC).", "Together these used 16 vCPU-minutes."]}}